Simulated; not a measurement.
{"formula": "Mg2Si2As3P", "space_group": "C2", "property": "elastic stiffness", "method": {"name": "r²SCAN, from the stresses under strains of about 1% with the atoms relaxed, at 0 K", "program": "dft", "known_error": "In our tests of r²SCAN on semiconductors and insulators without moments, the bulk modulus was typically 6% from the measured one (167 crystals), and the shear modulus 4%, mostly too high (57)."}, "notes": ["The constants are the independent ones, in Voigt's notation, with x along a and y in the plane of a and b.", "The first three moduli are a polycrystal's, as Hill's means of Reuss's and Voigt's bounds, and they give the sound speeds and the Debye temperature. The hydrostatic bulk modulus is a single crystal's, in the limit of zero pressure. The minimum conductivity is Cahill's estimate of what vibrations alone would carry in the same solid fully disordered, at high temperature, and isn't the crystal's.", "An elastically stable crystal can still have unstable vibrations.", "The remaining notes are on the crystal's structure and ground state.", "The gap in r²SCAN is typically 20 to 30% too narrow, by our tests."], "values": {"bulk_modulus_GPa": 68.8, "shear_modulus_GPa": 33.6, "young_modulus_GPa": 86.6, "poisson_ratio": 0.29, "elastically_stable": true, "elastic_constants_GPa": {"C11": 110, "C12": 54.3, "C13": 35.3, "C22": 112, "C23": 50.0, "C33": 124, "C44": 40.9, "C55": 28.1, "C66": 47.0, "C15": -20.9, "C25": 4.3, "C35": 7.1, "C46": 4.6}, "density_g_per_cm3": 3.29, "hydrostatic_bulk_modulus_GPa": 68.2, "bulk_modulus_bounds_GPa": [68.2, 69.4], "shear_modulus_bounds_GPa": [30.2, 36.9], "universal_anisotropy_index": 1.1, "bulk_over_shear_modulus": 2.05, "young_moduli_along_x_y_z_GPa": [62.2, 70.8, 97.1], "linear_compressibilities_along_x_y_z_per_TPa": [6.41, 3.65, 4.59], "longitudinal_sound_speed_km_per_s": 5.87, "transverse_sound_speed_km_per_s": 3.19, "mean_sound_speed_km_per_s": 3.56, "debye_temperature_K": 374, "minimum_lattice_thermal_conductivity_W_per_m_K": 0.85}, "structure": {"cell": {"a": 12.021, "b": 5.885, "c": 5.848, "beta": 118.53}, "sites": [["Mg", "4c", 0.1212, 0, 0.8647], ["Si", "4c", 0.123, 0.4879, 0.3785], ["As", "2a", 0, 0.7033, 0], ["As", "4c", 0.2501, 0.741, 0.715], ["P", "2b", 0, 0.2852, 0.5]], "relaxed_in": "r²SCAN", "starting_structure": "a calculated one from the Open Quantum Materials Database"}, "ground_state": {"method": "r²SCAN", "program": "dft", "energy_above_hull_meV_per_atom": 2, "magnetic_order": "none"}, "run_times": {"this_property": ["r²SCAN relaxation in a fixed cell for the elastic constants, 9 runs (8 atoms, 120 k-points): from 10 s to 58 s (both of those: 4 steps) on 16 vCPUs, summing to 3.8 min."]}}